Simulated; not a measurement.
{"formula": "Ca2SnGeTe4", "space_group": "P2/m", "property": "refractive index and optical absorption", "method": {"name": "r²SCAN+rVV10 by independent particles, moved to HSE06's gap, without excitons, local fields, phonons or spin–orbit coupling", "program": "dft", "known_error": "In our tests on 54 crystals with direct gaps over 1.2 eV, it missed the refractive index measured below the gap by 3% on average, while Abbe numbers were about a quarter too high, and absorption near the edge was often only half the measured."}, "notes": ["If p, d or f levels of Te form a band edge, spin–orbit coupling mixes them, which can brighten a weak or forbidden transition, though not one that parity forbids, and can shrink the spread between polarisations.", "The onsets share the error of HSE06's gap. In our tests on 150 semiconductors to which it gave 1 to 4 eV, HSE06 missed the measured gap by 0.3 eV on average, and was up to about 1 eV too narrow in ionic ones.", "Coordinates of k are in the reciprocal axes of the conventional cell.", "The remaining notes are on the crystal's structure and ground state.", "The gap in r²SCAN+rVV10 is typically 20 to 30% too narrow, by our tests.", "With spin–orbit coupling a gap in r²SCAN+rVV10 is usually too narrow, so it needn't be nearer the real one than the gap without."], "caution": "Some of these results are doubtful; see the notes after them.", "values": {"refractive_index_at_long_wavelengths": 3.41, "electronic_permittivity": 11.6, "refractive_index_at_589_nm": 4.34, "refractive_index_at_589_nm_by_polarisation": {"nearly perpendicular to the ab plane": 3.99, "along b": 4.47, "at 5° from a": 4.56}, "birefringence_at_long_wavelengths": 0.159, "birefringence_at_589_nm": 0.572, "abbe_number": null, "onset_of_direct_absorption_at_1_per_μm_eV": 1.74, "onset_above_band_gap_eV": 0.18, "onset_of_direct_absorption_at_10_per_μm_eV": 2.08, "direct_absorption_at_589_nm_per_μm": 11, "efficiency_of_an_ideal_solar_cell_0.5_μm_thick_by_direct_absorption_percent": 25.4}, "structure": {"cell": {"a": 7.668, "b": 4.421, "c": 7.736, "beta": 109.24}, "sites": [["Ca", "1a", 0, 0, 0], ["Ca", "1e", 0.5, 0.5, 0], ["Sn", "1f", 0, 0.5, 0.5], ["Ge", "1g", 0.5, 0, 0.5], ["Te", "2m", 0.2566, 0, 0.7458], ["Te", "2n", 0.2615, 0.5, 0.2607]], "relaxed_in": "r²SCAN+rVV10", "starting_structure": "a calculated one from the Alexandria database"}, "ground_state": {"method": "r²SCAN+rVV10", "program": "dft", "energy_above_hull_meV_per_atom": 86, "magnetic_order": "none"}, "notes_on_the_results": {"notes": ["Every transition is moved up by 0.25 eV, which makes the least direct gap 1.57 eV, as in HSE06. That is also its band gap.", "The transition across r²SCAN+rVV10's least direct gap, at the zone-boundary point k = (0, 0, 0.5), is weak: its Kane energy 2|p|²/m is 0.25 eV, as a mean over polarisations. The first transition at that point whose mean Kane energy is 1 eV or more lies 0.17 eV higher.", "Some polarisation reaches 1 per μm at 1.73 eV, and at 1.85 eV all of them do, a spread of 0.12 eV. The first polarisation lies along b and the last perpendicular to the ab plane, 90° apart.", "Up to 9 eV, the mean ε₂, smoothed by 0.1 eV, has a peak of 30 at 3.8 eV.", "Light of 589 nm lies above the direct gap, so the index there is the real part of a complex one, which we haven't tested and which can change fast with the wavelength. The mean index rises by 0.1456 from 656 to 486 nm, for an Abbe number of 23.0, which doesn't count, since the crystal absorbs at or near those wavelengths.", "Sunlight (AM1.5G) offers 26.6 mA/cm² above the band gap of 1.57 eV, of which a film 500 nm thick on a mirror, with no reflection at its front, absorbs 21.8. With only the radiative loss of a perfect absorber with that gap, a film's efficiency would be 25.4%.", "Spin–orbit coupling, which is left out, narrows the least direct gap by 0.14 eV, and may move the onsets by as much."]}, "run_times": {"this_property": ["HSE06 single point with band energies (8 atoms, 54 k-points, bands at 7 k-points): 49 s on 16 vCPUs (Intel Xeon).", "r²SCAN+rVV10 single point with independent-particle optics (8 atoms, 80 k-points, 110 bands, k·p interpolation between the k-points): 67 s on 4 vCPUs (AMD EPYC).", "r²SCAN+rVV10 single point with independent-particle optics (8 atoms, 80 k-points, 1 k-point for the optics, 24 empty bands): 28 s on 4 vCPUs (AMD EPYC).", "Together these used 19 vCPU-minutes."]}}